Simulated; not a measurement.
{"formula": "AuGa2", "space_group": "Fm-3m", "property": "the elastic constants, and the bulk, shear and Young's moduli", "method": {"name": "small strains, starting from the crystal as relaxed in SCAN", "program": "VASP 6.6.1", "run_in": "SCAN", "as_run": ["VASP strained the relaxed crystal, in SCAN."], "in_general": "The cell is strained slightly along each independent direction, its atoms are relaxed, and the elastic constants are read from the stresses, in the ground state's own method and magnetic order. The moduli are Hill's means for a dense polycrystal at 0 K. They say how a perfect crystal gives at first, and nothing of when it yields or breaks. Our DFT code, VASP or ABINIT gives the forces and stresses, and our own scripts fit the constants to them. Outside our DFT code they also relax the atoms, and they correct VASP's stress for its cutoff."}, "notes": ["VASP strained the relaxed crystal, in SCAN."], "values": {"bulk_modulus_in_GPa": 99, "shear_modulus_in_GPa": 25, "Young's_modulus_in_GPa": 69}, "structure": {"cell": {"a": 6.014}, "sites": [["Au", "4a", 0, 0, 0], ["Ga", "8c", 0.25, 0.25, 0.25]], "relaxed_in": "SCAN", "starting_structure": "a measured one from the Crystallography Open Database"}, "notes_on_the_results": {"notes": ["Elastic constants in GPa (atoms relaxed under strains of about 2%): C₁₁ = 123, C₁₂ = 86.5, C₄₄ = 30.5.", "A polycrystal, by Hill's mean: bulk modulus 98.7 GPa, shear modulus 24.9 GPa, Young's modulus 68.8 GPa, Poisson's ratio 0.38."]}, "run_times": {"this_calculation": ["The learned potential PET-OMat, finite-difference Hessian to precondition DFT's relaxation, 2 runs (3 atoms): 12 to 13 s each on 4 vCPUs (AMD EPYC).", "VASP, SCAN relaxation in a fixed cell for the elastic constants, 2 runs (3 atoms, 17×17×17 k-mesh): 26 min (4 steps) and 33 min (5 steps) on 16 vCPUs (AMD EPYC).", "Together these used 16 vCPU-hours."]}}